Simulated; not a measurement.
{"formula": "KLi2As", "space_group": "Pmmn", "property": "Seebeck coefficient against doping and temperature", "of": {"carriers": "electrons"}, "method": {"name": "Boltzmann equation at a constant relaxation time, on r²SCAN's bands with spin–orbit coupling", "program": "The DFT code and BoltzTraP2 26.3.1", "known_error": "In our only tests with gaps over 1 eV in r²SCAN, on three oxides and TiCoSb, whose gaps reach 2.2 eV, it fell short of all 14 measured coefficients, typically by a third."}, "notes": ["BoltzTraP2 interpolated the bands from 212 k-points that symmetry leaves distinct, and misses further points near the edges by about 1 meV.", "Each mass is that of one parabolic band with as many electrons and the same conductivity or Seebeck coefficient.", "The values without an axis are for grains of all orientations side by side.", "While one sign of carrier conducts, the coefficient depends on how the relaxation time changes with energy, and not on its length. The second set of values has scattering in proportion to the density of states, which in doped crystals missed measurements by more, nearly always falling short, and sometimes had the wrong sign.", "The highest power factor is sought among the dopings of 10¹⁷ to 10²¹ per cm³ that give the coefficient the carriers' own sign, and leave the Fermi level within 0.5 eV of the gap.", "Doping only moves the Fermi level in the static crystal's bands, which is crude at 10²¹ per cm³. Phonon drag and polarons are left out, and whether the crystal can be so doped or so heated isn't calculated.", "The remaining notes are on the crystal's structure and ground state.", "The gap in r²SCAN is typically 20 to 30% too narrow, by our tests."], "caution": "Some of these results are doubtful; see the notes after them.", "structure": {"origin_choice": 2, "cell": {"a": 4.444, "b": 6.676, "c": 6.271}, "sites": [["K", "2a", 0.25, 0.25, 0.0989], ["Li", "4e", 0.25, 0.0546, 0.596], ["As", "2b", 0.25, 0.75, 0.3385]], "relaxed_in": "r²SCAN", "starting_structure": "a calculated one from the Materials Project"}, "values": {"net_doping_per_cm3": [1e+18, 1e+19, 1e+20, 1e+21], "seebeck_coefficient_microvolt_per_K": {"300 K": [-330, -150, -44, null], "600 K": [-424, -233, -85, null], "900 K": [-481, -287, -122, null]}, "seebeck_coefficient_with_scattering_by_density_of_states_microvolt_per_K": {"300 K": [-277, -107, -20, null], "600 K": [-367, -179, -43, null], "900 K": [-420, -227, -68, null]}, "seebeck_coefficient_by_axis_microvolt_per_K": {"a": {"300 K": [-325, -145, -39, null], "600 K": [-415, -224, -77, null], "900 K": [-468, -276, -112, null]}, "b": {"300 K": [-330, -150, -42, null], "600 K": [-422, -231, -82, null], "900 K": [-477, -283, -115, null]}, "c": {"300 K": [-334, -154, -48, null], "600 K": [-431, -240, -93, null], "900 K": [-492, -298, -134, null]}}, "conductivity_over_relaxation_time_1e18_per_ohm_m_s": {"300 K": [0.098, 0.95, 8.0, null], "600 K": [0.091, 0.89, 7.8, null], "900 K": [0.085, 0.84, 7.5, null]}, "conductivity_over_relaxation_time_by_axis_1e18_per_ohm_m_s": {"a": {"300 K": [0.074, 0.7, 5.2, null], "600 K": [0.065, 0.63, 5.0, null], "900 K": [0.058, 0.57, 4.7, null]}, "b": {"300 K": [0.12, 1.2, 9.8, null], "600 K": [0.11, 1.1, 9.4, null], "900 K": [0.1, 1.0, 8.9, null]}, "c": {"300 K": [0.098, 0.97, 9.0, null], "600 K": [0.095, 0.94, 8.9, null], "900 K": [0.092, 0.92, 8.8, null]}}, "undoped_seebeck_coefficient_microvolt_per_K": {"600 K": -342, "900 K": -262}, "undoped_seebeck_coefficient_with_scattering_by_density_of_states_microvolt_per_K": {"600 K": -938, "900 K": -640}, "undoped_seebeck_coefficient_by_axis_microvolt_per_K": {"a": {"600 K": 353, "900 K": 253}, "b": {"600 K": -663, "900 K": -473}, "c": {"600 K": -1094, "900 K": -772}}, "undoped_conductivity_over_relaxation_time_1e18_per_ohm_m_s": {"600 K": 4.7e-05, "900 K": 0.0039}, "undoped_conductivity_over_relaxation_time_by_axis_1e18_per_ohm_m_s": {"a": {"600 K": 5.8e-05, "900 K": 0.0046}, "b": {"600 K": 4.8e-05, "900 K": 0.0041}, "c": {"600 K": 3.3e-05, "900 K": 0.003}}, "undoped_carriers_of_each_sign_per_cm3": {"600 K": 350000000000000.0, "900 K": 3.2e+16}, "fermi_level_above_the_conduction_band_bottom_eV": {"300 K": [-0.03, 0.05, 0.24, null], "600 K": [-0.12, 0.01, 0.23, null], "900 K": [-0.24, -0.05, 0.21, null]}, "conductivity_mass_in_electron_masses": {"300 K": [0.29, 0.3, 0.35, null], "600 K": [0.31, 0.32, 0.36, null], "900 K": [0.33, 0.34, 0.38, null]}, "seebeck_mass_in_electron_masses": {"300 K": [0.28, 0.28, 0.32, null], "600 K": [0.29, 0.29, 0.32, null], "900 K": [0.3, 0.31, 0.33, null]}, "highest_power_factor_over_relaxation_time_1e10_W_per_m_K2_s": {"300 K": 2.2, "600 K": 6.0, "900 K": 11}, "doping_at_that_power_factor_per_cm3": {"300 K": 1e+19, "600 K": 4e+19, "900 K": 9e+19}, "seebeck_coefficient_at_that_power_factor_microvolt_per_K": {"300 K": -130, "600 K": -132, "900 K": -130}, "gap_of_these_bands_eV": 1.19}, "ground_state": {"method": "r²SCAN", "program": "dft", "energy_above_hull_meV_per_atom": 0, "magnetic_order": "none"}, "notes_on_the_results": {"notes": ["The bands have a gap of 1.19 eV, against a gap of 1.20 eV without spin–orbit coupling.", "Within 0.3 eV of their bottom, the conduction bands have minima at Γ (one valley).", "The undoped values hang on the gap, and the coefficient above all on the assumption that electrons and holes have the same relaxation time. At 600 and 900 K they hold only for a perfect crystal, since a real one's defects can outnumber so few carriers. At 600 K the coefficient can be tens of μV/K off, since the sums count no state over 18 kT from the Fermi level. At 300 K the gap is too wide for the sums to give them.", "A null Seebeck coefficient at one doping is where the Fermi level would lie over 0.5 eV beyond the gap, which wasn't calculated."]}, "run_times": {"this_property": ["r²SCAN+SOC single point with band energies, 3 runs (8 atoms, 48 k-points): from 6 s (bands at 48 k-points) to 23 s (bands at 99 k-points) on 16 vCPUs (Intel Xeon), summing to 47 s.", "r²SCAN+SOC single point with band energies (8 atoms, 48 k-points, bands at 4 k-points): 14 s on 4 vCPUs (Intel Xeon).", "BoltzTraP2, band interpolation and Boltzmann transport (8 atoms, 6 bands, 212 irreducible k-points): 7 s on 4 vCPUs (AMD EPYC).", "BoltzTraP2, band interpolation and search for valleys (8 atoms, 6 bands, 212 irreducible k-points): 5 s on 4 vCPUs (AMD EPYC).", "Together these used 14 vCPU-minutes."]}}